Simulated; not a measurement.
{"formula": "Y2ZrRu", "space_group": "Imm2", "property": "plasma frequency and Fermi velocity", "method": {"name": "r²SCAN", "program": "The DFT code and BoltzTraP2 26.3.1", "known_error": "In our tests on 28 metals, its plasma frequencies missed the measured ones by 13% in the median and were mostly too high, most of all in the magnets Fe and FeSn, at 1.7 and 2.6 times the measured."}, "notes": ["BoltzTraP2 interpolated the bands from 408 irreducible k-points. The sums over the Fermi surface are at 300 K, without spin–orbit coupling. The plasma frequency is Drude's, unscreened. All electrons are taken to have one mean free path λ, which isn't calculated. Correlations that make electrons heavier are left out."], "structure": {"cell": {"a": 3.506, "b": 5.241, "c": 10.519}, "sites": [["Y", "2a", 0, 0, 0], ["Y", "2b", 0, 0.5, 0.2035], ["Zr", "2a", 0, 0, 0.4002], ["Ru", "2b", 0, 0.5, 0.7185]], "relaxed_in": "r²SCAN", "starting_structure": "a calculated one from the Alexandria database"}, "values": {"plasma_frequency_eV": 3.56, "rms_fermi_velocity_1e5_m_per_s": 3.8, "resistivity_times_mean_free_path_1e-16_ohm_m2": 15.6, "lowest_plasma_frequency_eV": 3.27, "highest_plasma_frequency_eV": 3.9, "resistivity_times_mean_free_path_along_best_axis_1e-16_ohm_m2": 12.2, "resistivity_times_mean_free_path_along_worst_axis_1e-16_ohm_m2": 19.7}, "ground_state": {"method": "r²SCAN", "program": "dft", "energy_above_hull_meV_per_atom": 116, "magnetic_order": "none"}, "notes_on_the_results": {"notes": ["The plasma frequency is 3.90 eV along b, 3.48 along c and 3.27 along a, with a root mean square of 3.56. On their own k-mesh, these sums have 0.81 states per eV and atom at the Fermi level.", "The resistivity times λ is 12.2 × 10⁻¹⁶ Ω m² along b, 16.9 along c and 19.7 along a, with a harmonic mean of 15.6."]}, "run_times": {"this_property": ["r²SCAN single point with band energies, 3 runs (4 atoms, 480 k-points): from 18 s (bands at 162 k-points) to 23 s (bands at 320 k-points) on 4 vCPUs (AMD EPYC), summing to 61 s.", "BoltzTraP2, band interpolation and Boltzmann transport, 2 runs (4 atoms, 4 bands): 4 s (162 irreducible k-points) and 4 s (408 irreducible k-points) on 4 vCPUs (Intel Xeon).", "Together these used 4.6 vCPU-minutes."]}}